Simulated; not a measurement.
{"formula": "YAgZn", "space_group": "C2/m", "property": "Bader charges", "method": {"name": "r²SCAN, with Bader's analysis of the density", "program": "our DFT code", "known_error": "In our tests on over 100 crystals, our DFT code's and VASP's mean charges of an element differed by 0.01 e in the median, and by about 0.3 e at most, in perchlorates, where our DFT code's match a calculation with all the electrons."}, "notes": ["A Bader charge is not an oxidation state: in a salt it's usually smaller, and in an alloy it also counts how the atoms share the space.", "Our own script averages the atoms' charges, and gives any maximum of the density on a bond between two like atoms of a non-metal or metalloid to those atoms.", "Electrons between the atoms, as in an electride, count as an atom's unless the density has a maximum there."], "values": {"mean_charges_e": {"Y": 1.66, "Ag": -1.07, "Zn": -0.6}, "mean_basin_volumes_Å3": {"Y": 16.8, "Ag": 25.2, "Zn": 20.4}}, "structure": {"cell": {"a": 10.13, "b": 4.597, "c": 7.087, "beta": 130.85}, "sites": [["Y", "4i", 0.0405, 0, 0.2907], ["Ag", "4i", 0.329, 0, 0.2767], ["Zn", "4i", 0.3383, 0, 0.8812]], "relaxed_in": "r²SCAN", "starting_structure": "a calculated one from the Alexandria database"}, "ground_state": {"method": "r²SCAN", "program": "our DFT code", "energy_above_hull_meV_per_atom": 32, "magnetic_order": "none"}, "run_times": {"this_property": ["Our DFT code, r²SCAN single point with Bader charges (6 atoms, 768 k-points): 53 s on 4 vCPUs (Intel Xeon)."]}}